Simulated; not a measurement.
{"formula": "CaAsI", "space_group": "P2_1/m", "property": "electric field gradients and quadrupole couplings", "method": {"name": "r²SCAN+rVV10", "program": "dft", "known_error": "These runs use's own PAW data, which differ from the ground state's."}, "notes": ["The gradients are for atoms at rest. Vzz is the tensor's principal value of largest size. A coupling is the size of eQVzz/h, for the isotope's tabulated quadrupole moment Q (Stone, IAEA, INDC(NDS)-0833, 2021).", "Spin–orbit coupling is left out, which can move the gradients at and beside I. In our tests it moved some heavy elements' by next to nothing, and Bi's in Bi₂Se₃ by over half."], "caution": "Some of these results are doubtful; see the notes after them.", "values": {"sites": {"Ca": {"Vzz_1e21_V_per_m2": -0.49, "asymmetry": 0.37, "isotope": "43Ca", "quadrupole_coupling_size_MHz": 0.485, "highest_NQR_line_MHz": 0.103}, "As": {"Vzz_1e21_V_per_m2": -35.6, "asymmetry": 0.25, "isotope": "75As", "quadrupole_coupling_size_MHz": 268, "highest_NQR_line_MHz": 135}, "I": {"Vzz_1e21_V_per_m2": 5.71, "asymmetry": 0.96, "Vzz_axis": "along a", "isotope": "127I", "quadrupole_coupling_size_MHz": 94.9, "highest_NQR_line_MHz": 25.3}}}, "structure": {"cell": {"a": 4.082, "b": 3.962, "c": 10.727, "beta": 91.37}, "sites": [["Ca", "2e", 0.2299, 0.25, 0.2153], ["As", "2e", 0.7009, 0.25, 0.0046], ["I", "2e", 0.2595, 0.25, 0.6469]], "relaxed_in": "r²SCAN+rVV10", "starting_structure": "a calculated one from the Alexandria database"}, "ground_state": {"method": "r²SCAN+rVV10", "program": "dft", "energy_above_hull_meV_per_atom": 13, "magnetic_order": "none"}, "notes_on_the_results": {"notes": ["By Löwdin's projections in the DFT code, I's p orbital along the axis of Vzz holds 1.78 electrons, and the two across it 1.81 each on average. These counts move charge from anions to cations, so they compare only between sites with like neighbours, and to about 0.03 electron. In our tests an imbalance of under 0.2 electron followed the gradient poorly.", "At Ca and As, a coarser mesh of k-points may change the gradient by up to a quarter, or by 0.04 × 10²¹ V/m² where it is small.", "Where the asymmetry is near 1, Vzz's sign and axis say little.", "The remaining notes are on the crystal's structure and ground state.", "The ground state's bands, in r²SCAN+rVV10, touch or overlap only slightly, and that functional can close a real gap."]}, "run_times": {"this_property": ["r²SCAN+rVV10 single point with electric field gradients (6 atoms, 2,250 k-points): 3.4 min on 4 vCPUs (Intel Xeon).", "r²SCAN+rVV10 single point with electric field gradients on a coarser k-mesh as a check (6 atoms, 1,024 k-points): 1.8 min on 4 vCPUs (Intel Xeon).", "r²SCAN+rVV10 single point (6 atoms, 240 k-points): 31 s on 4 vCPUs (Intel Xeon).", "Together these used 23 vCPU-minutes."]}}